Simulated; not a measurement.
{"formula": "Rb2TlBi", "space_group": "P2_1/m", "property": "relaxed structure and formation energy", "method": {"name": "r²SCAN+rVV10", "program": "our DFT code"}, "notes": ["A learned potential took the relaxation's first steps, and DFT finished it. No distortion of lower symmetry was looked for, except any that an order of spins or orbitals brings, so the crystal may be unstable against one.", "The values with spin–orbit coupling rest on a further run, with no atom moved. All the others leave it out. In our tests on six compounds, our DFT code and VASP differed by 0.01 eV per atom on average in the coupling's effect on the formation energy.", "The hull is built from a list of measured and predicted phases of these elements, in the same method. Most of those were relaxed by a learned potential and then loosely by DFT, which in a few left the potential's cell as it was.", "Without spin–orbit coupling, which lowers free atoms of Tl, Pb, Bi and Po, the cohesive energy is too high.", "A label such as Rb1 counts that element's sites, in the structure's order.", "The formation energy is relative to bcc Rb, hcp Tl and rhombohedral Bi.", "Its two gaps alone don't show whether spin–orbit coupling has inverted the bands.", "Without spin–orbit coupling, the gap in r²SCAN+rVV10 of a compound of Pb, Bi or Po can be far wider than the real one, as it is in PbTe and Bi₂Te₃.", "With spin–orbit coupling a gap in r²SCAN+rVV10 is usually too narrow, unless the bands are inverted, so it needn't be nearer the real one than the gap without."], "caution": "Some of these results are doubtful; see the notes after them.", "values": {"formation_energy_eV_per_atom": -0.386, "energy_above_hull_meV_per_atom": 0, "cohesive_energy_eV_per_atom": 2.03, "band_gap_eV": 0.46, "gap_is_direct": false, "least_direct_gap_eV": 0.52, "density_g_per_cm3": 5.42, "volume_Å3_per_atom": 44.74, "magnetic_order": "none", "formation_energy_with_spin_orbit_eV_per_atom": -0.417, "band_gap_with_spin_orbit_eV": 0.19, "least_direct_gap_with_spin_orbit_eV": 0.21, "dimensions_of_bonding": 3, "is_polar": false, "nearest_neighbours_Å": {"Tl–Bi": 3.08, "Rb–Tl": 3.75}, "neighbours": {"Rb1": "4 Tl (2 at 3.75, 1 at 3.97 and 1 at 3.99 Å), 3 Bi (2 at 3.76 and 1 at 3.96 Å) and 6 Rb (2 at 4.60, 2 at 4.65 and 2 at 4.67 Å)", "Rb2": "3 Tl (2 at 3.77 and 1 at 4.04 Å), 4 Bi (2 at 3.77, 1 at 3.92 and 1 at 4.03 Å) and 4 Rb (2 at 4.53 and 2 at 4.60 Å)", "Tl": "2 Bi at 3.08 Å (104° apart) and 7 Rb at 3.75 to 4.04 Å", "Bi": "2 Tl at 3.08 Å (104° apart) and 7 Rb at 3.76 to 4.03 Å"}, "lowest_mixture_of_other_formulas": [{"formula": "Rb6TlBi3", "space_group": "P2_1/m", "share_of_atoms": 0.625, "formation_energy_eV_per_atom": -0.455, "structure_is_by_analogy": true}, {"formula": "Rb2Tl3Bi", "space_group": "Cm", "share_of_atoms": 0.375, "formation_energy_eV_per_atom": -0.258, "structure_is_from": "Alexandria"}], "energy_above_that_mixture_meV_per_atom": -5}, "structure": {"cell": {"a": 7.432, "b": 4.839, "c": 10.586, "beta": 109.92}, "sites": [["Rb", "2e", 0.2158, 0.25, 0.428], ["Rb", "2e", 0.7266, 0.25, 0.9256], ["Tl", "2e", 0.6442, 0.25, 0.2837], ["Bi", "2e", 0.1494, 0.25, 0.7839]], "relaxed_in": "r²SCAN+rVV10", "before_relaxation": {"source": "a guess, made by putting other elements into another crystal's structure, and relaxing or resizing it with learned potentials", "space_group": "P2_1/m", "cell": {"a": 7.385, "b": 4.941, "c": 10.568, "beta": 109.17}, "sites": [["Rb", "2e", 0.2099, 0.25, 0.4274], ["Rb", "2e", 0.7275, 0.25, 0.9269], ["Tl", "2e", 0.6355, 0.25, 0.2838], ["Bi", "2e", 0.1526, 0.25, 0.7844]]}}, "notes_on_the_results": {"notes": ["With a gap as narrow as this crystal's, r²SCAN+rVV10 can put the wrong valley lowest, as it does in Ge.", "Learned potentials relaxed some other structures of this formula and put them higher, and DFT didn't calculate them. The nearest is in space group Fm-3m, and is estimated to lie about 135 meV per atom higher.", "The relaxed crystal is itself among the listed phases, one built by analogy with a form of Rb₂TlSb.", "No moments survive from a start with parallel spins.", "The band gap is indirect, from a point near k = (0.32, 0.04, −0.03) to the zone-boundary point k = (0.5, 0, −0.5). At their nearest, the two edges' k-points lie 0.29 Å⁻¹ apart. The least direct gap lies at the zone-boundary point k = (0.5, 0, −0.5). Here k is in the reciprocal axes of the conventional cell."], "on_the_method": {"known_error": "On compounds with a large volume per atom in our tests, it missed measured formation enthalpies by 0.06 eV per atom and volumes by 1.7% on average. Its competing phases and elements may have used any of our builds. Put on one zero, their energies agreed within 0.13 meV per atom in nine of ten, but about one magnetic run in fifty ended in another state."}}, "run_times": {"relaxation_and_ground_state": ["The learned potential PET-MAD, first guess at the structure, which DFT may not use (8 atoms): 11 s on 4 vCPUs (AMD EPYC).", "Our DFT code, r²SCAN+rVV10 single point, 2 runs (8 atoms, 36 k-points): 8 s and 20 s (spin-polarised) on 4 vCPUs (Intel Xeon).", "Our DFT code, r²SCAN+rVV10 relaxation, 2 runs (8 atoms): 8 s (120 k-points, 5 steps) and 29 s (48 k-points, 6 steps) on 16 vCPUs.", "Our DFT code, r²SCAN+rVV10 single point with band energies, 3 runs (8 atoms, 72 k-points): from 4 s (bands at 41 k-points) to 15 s (bands at 120 k-points) on 16 vCPUs, summing to 28 s.", "Our DFT code, r²SCAN+rVV10+SOC single point with band energies, 2 runs (8 atoms, 36 k-points): 5 s (bands at 14 k-points) and 8 s (with a search for the band edges over many further k-points) on 16 vCPUs (AMD EPYC).", "Together these used 23 vCPU-minutes."]}}